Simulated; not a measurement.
{"material": "FeAl on β-Ga₂O₃(100)", "family": "contacts to zinc oxide and gallium oxide", "design": {"semiconductor": "beta-Ga2O3", "face": "(100)", "contact": "FeAl"}, "method": "Our DFT code. The contact is strained by up to 7% to fit the semiconductor's face, in up to eight orientations. For each, the learned potential PET-MAD searches where the two crystals end and how their outer atoms lie. Cells are ranked by its interface energy plus its energy for straining 1 nm of the contact. The lowest four, of those within 0.4 J/m² of the lowest, are relaxed in r²SCAN with PAW at 480 eV. Each alternates semiconductor and contact, with no vacuum and two interfaces, which are searched separately. Unless the face is polar, its barrier is the mean of the two. The electrostatic potential in the semiconductor's middle places the bulk's HSE06 band edges against r²SCAN's Fermi level, and the result is the mean over the cells. A cell's k-mesh is shifted to leave out the zone's centre and its other high-symmetry points, so that r²SCAN's narrow gap holds the Fermi level back less. VASP supplied the edges' small steps from the k-mesh to the true extrema, and the valence edge's rise by spin–orbit coupling.", "check_against_measurements": {"summary": "This method failed its comparison with measurements on such contacts. Against published electron barriers of 28 contacts on ZnO and β-Ga₂O₃, it was 0.57 eV off (root mean square), and 0.28 eV too low on average. The difference between two contacts was 0.75 eV off, which is worse than the 0.25 eV of predicting none, as it makes barriers vary with the metal far more than measured ones do. Compounds and interface energies are unchecked. That comparison came before the search was made to favour stoichiometric faces, and a rerun of most of its cases was still worse than predicting none. The calculated gaps of ZnO and β-Ga₂O₃ are only 2.50 and 4.19 eV, against a measured 3.35 (as quoted in Allen's thesis, University of Canterbury, 2008) and 4.88 (as quoted by Mock et al., Physical Review B 96, 245205, 2017), so hole barriers are probably too low. So these values are this method's, and aren't known to be a real contact's.", "properties": {}}, "no_result": "1 of its 1 cells gave no result, as their electrons didn't reach self-consistency, their distances or energies were impossible, or their runs were lost.", "run_times": ["structure search with the learned potential PET-MAD (123 atoms): 992 s on 16 vCPUs (AMD EPYC).", "r²SCAN relaxation in our DFT code (123 atoms): 4,649 s on 16 vCPUs (AMD EPYC).", "a step, with no result: 7,207 s on 16 vCPUs (AMD EPYC)."]}